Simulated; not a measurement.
{"formula": "NiRh2F12", "space_group": "P-1", "property": "relaxed structure and formation energy", "method": {"name": "r²SCAN+U+rVV10 (U = 2.4 eV on Ni)", "program": "dft", "known_error": "On oxides and halides with a U in our tests, it missed measured formation enthalpies by 0.03 eV per atom and volumes by 2% on average; but in 131 F-rich crystals, r²SCAN+rVV10, mostly without a U, made every volume smaller than the measured one, by 6% on average. Its competing phases and elements may have used any of our builds. Put on one zero, their energies agreed within 0.13 meV per atom in nine of ten, but about one magnetic run in fifty ended in another state."}, "notes": ["A learned potential took the relaxation's first steps, and DFT finished it. No distortion of lower symmetry was looked for, except any that an order of spins or orbitals brings, so the crystal may be unstable against one.", "The hull is built from a list of measured and predicted phases of these elements, in the same method. Most of those were relaxed by a learned potential and then loosely by DFT, which in a few left the potential's cell as it was.", "The energies of the metals with a U, and of O₂, F₂ and Cl₂, each have a shift that is fitted to measured formation enthalpies.", "In our tests on fluorides of Cr and Co, the method favoured the metal's higher valence by about 0.2 eV per metal atom, which bears on the energy above the hull.", "A label such as F1 counts that element's sites, in the structure's order.", "The formation energy is relative to Ni's fitted energy, fcc Rh and F₂'s fitted energy.", "Our list of phases has no other structure of this formula, so none was compared.", "Its gap is called direct or indirect in the zone of the magnetic cell, which is twice as large as the crystal's primitive cell and folds its bands.", "The calculation leaves out spin–orbit coupling, which is strong on Rh, and can change or remove the moments, and with them the order and any gap.", "r²SCAN+U+rVV10 can choose the wrong magnetic order, or give one to a crystal that really has none."], "caution": "Some of these results are doubtful; see the notes after them.", "values": {"formation_energy_eV_per_atom": -1.696, "energy_above_hull_meV_per_atom": 0, "band_gap_eV": 0.37, "gap_is_direct": false, "least_direct_gap_eV": 0.4, "density_g_per_cm3": 4.51, "volume_Å3_per_atom": 12.08, "magnetic_order": "antiferromagnetic", "kind_of_order_is_decided_in_this_method": true, "net_moment_μB_per_formula_unit": 0.0, "dimensions_of_bonding": 2, "is_polar": false, "nearest_neighbours_Å": {"Rh–F": 1.8, "Ni–F": 1.97}, "neighbours": {"Ni": "6 F (2 at 1.97, 2 at 1.98 and 2 at 2.00 Å) [NiF₆ octahedron]", "Rh": "6 F at 1.80 to 1.94 Å [RhF₆ octahedron, angles 87 to 95°]", "F1, F3 and F5": "1 Rh at 1.91 to 1.94 Å and 1 Ni at 1.97 to 2.00 Å (Rh–F–Ni 134 to 136°)", "F2, F4 and F6": "1 Rh at 1.80 to 1.84 Å"}, "shortest_distances_of_other_pairs_Å": {"Ni–Rh": 3.6}, "lowest_mixture_of_other_formulas": [{"formula": "NiRhF6", "space_group": "R-3", "share_of_atoms": 0.533, "formation_energy_eV_per_atom": -1.934, "structure_is_from": "the Materials Project"}, {"formula": "RhF6", "space_group": "Pnma", "share_of_atoms": 0.467, "formation_energy_eV_per_atom": -1.42, "structure_is_from": "the Materials Project"}], "energy_above_that_mixture_meV_per_atom": -2}, "structure": {"cell": {"a": 4.853, "b": 5.304, "c": 8.313, "alpha": 74.29, "beta": 89.48, "gamma": 62.58}, "sites": [["Ni", "1a", 0, 0, 0], ["Rh", "2i", 0.2548, 0.5031, 0.7428], ["F", "2i", 0.0198, 0.2596, 0.1259], ["F", "2i", 0.0341, 0.2587, 0.4409], ["F", "2i", 0.0637, 0.2455, 0.7931], ["F", "2i", 0.4518, 0.7343, 0.7026], ["F", "2i", 0.4648, 0.7445, 0.0526], ["F", "2i", 0.4678, 0.7435, 0.3664]], "relaxed_in": "r²SCAN+U+rVV10 (U = 2.4 eV on Ni)", "before_relaxation": {"source": "a guess, made by putting other elements into another crystal's structure, and relaxing or resizing it with learned potentials", "space_group": "P-1", "cell": {"a": 4.964, "b": 5.303, "c": 8.648, "alpha": 74.46, "beta": 89.24, "gamma": 62.31}, "sites": [["Ni", "1a", 0, 0, 0], ["Rh", "2i", 0.2619, 0.4909, 0.7551], ["F", "2i", 0.0086, 0.2666, 0.1181], ["F", "2i", 0.0183, 0.2726, 0.4259], ["F", "2i", 0.0571, 0.2488, 0.8025], ["F", "2i", 0.4482, 0.7255, 0.7207], ["F", "2i", 0.4521, 0.7621, 0.0498], ["F", "2i", 0.4773, 0.7564, 0.3562]]}}, "notes_on_the_results": {"notes": ["Through its 6 F, Ni shares corners with 6 Rh. Through its 6 F, Rh shares corners with 3 Ni.", "The strongest bonds, judged by their lengths, form layers, and the shortest contact between those is F–F at 2.78 Å.", "Occupations of the d shells' natural orbitals, out of 1 for each spin, with U = 2.4 eV on Ni: Ni, majority 1.00 × 3, 0.99, 0.98 and minority 1.00, 0.99, 0.98, 0.11, 0.10.", "The electrons with a U may settle in several states, and this is the lowest that a search found in this cell.", "The crystal has moments on Rh, which has no U, and in our tests on such compounds the gap in r²SCAN+U+rVV10 was typically a third of HSE06's."]}, "run_times": {"relaxation_and_ground_state": ["The learned potential PET-OMat, first guess at the structure, which DFT may not use (15 atoms): 9 s on 4 vCPUs (Intel Xeon).", "r²SCAN+U+rVV10 single point, 28 runs: from 7 s (15 atoms, 108 k-points, light settings) to 30 s (15 atoms, 256 k-points, spin-polarised) on 16 vCPUs (AMD EPYC), summing to 7.3 min.", "r²SCAN+U+rVV10 search for the lowest filling of the orbitals, 2 runs (spin-polarised, light settings): 36 s (30 atoms, 8 k-points) and 1.9 min (15 atoms, 18 k-points) on 4 vCPUs (AMD EPYC).", "r²SCAN+U+rVV10 relaxation, 10 runs (spin-polarised): from 22 s (15 atoms, 108 k-points, 2 steps) to 77 s (15 atoms, 108 k-points, 16 steps) on 16 vCPUs (AMD EPYC), summing to 7.7 min.", "r²SCAN+U+rVV10 single point with band energies, 2 runs (30 atoms, 128 k-points, spin-polarised): 44 s (bands at 37 k-points) and 88 s (bands at 224 k-points) on 16 vCPUs (AMD EPYC).", "Together these used 4.8 vCPU-hours."]}}